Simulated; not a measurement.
{"series": "Capture at the (+1/0) level of Si_Ge in germanium, alone and with a neighbouring defect", "what_changes": "the neighbour", "about": "These values are gathered from the members' own records, and the series may have further members that aren't given here. A pair of members is compared in the methods that have both. The methods disagree on it if two put it in opposite orders, each by more than any stated margin, and it's otherwise too close to tell if one is within that margin. Signs are counted likewise. A percentage is null where the mean size is within the margin. Agreement between methods doesn't show that they're right.", "quantities": [{"quantity": "the level above the valence band, in eV", "methods_and_checks": ["DFT, in supercells of 120 to 224 sites, with the screened hybrid HSE06, r²SCAN with 1/ε∞ of exact exchange (DD-r²SCAN), the middle-range hybrid HISS and plain r²SCAN. Each has its own band edges and its own curves, along the line between the two charges' minima. A small v is a vacancy. HSE06's levels passed their lab check, missing 55 measured ones, mostly in Si, Ge and GaN, by 0.13 eV on average (10% of the gap), while HISS's and r²SCAN's failed it. HSE06's differences within a host missed by 0.14 eV, nearly their own mean size, its only three in oxides were about 0.4 eV too shallow, and no gate oxide or silicon nitride was checked."], "members": [{"member": "Si_Ge–H_i", "note": "0 is never the stable charge.", "HSE06": 0.67, "DD-r²SCAN": 0.56, "HISS": 0.86}, {"member": "N_Ge–Si_Ge", "note": "Its own record has further notes. It's outside the gap in DD-r²SCAN and r²SCAN.", "HSE06": 0.12, "DD-r²SCAN": -0.01, "HISS": 0.11, "r²SCAN": -0.09}, {"member": "S_Ge–Si_Ge", "note": "Its own record has further notes. In S_Ge–Si_Ge(0), S has left its site.", "HSE06": 0.39, "DD-r²SCAN": 0.38, "HISS": 0.63}], "agreement": {"margin": 0.03, "all methods": {"on_each_member's_sign": {"agree": 2, "disagree": 1}, "on_each_pair's_order": {"agree": 3, "disagree": 0}}, "DD-r²SCAN against HSE06": {"on_each_member's_sign": {"agree": 2, "disagree": 0, "too_close_to_tell": 1}, "on_each_pair's_order": {"agree": 3, "disagree": 0}, "mean_difference": -0.0833, "mean_absolute_difference_as_percent_of_the_mean_size": 21.2, "mean_absolute_difference_in_changes_between_members_as_percent_of_their_mean_size": 21.8}, "HISS against HSE06": {"on_each_member's_sign": {"agree": 3, "disagree": 0}, "on_each_pair's_order": {"agree": 3, "disagree": 0}, "mean_difference": 0.14, "mean_absolute_difference_as_percent_of_the_mean_size": 37.3, "mean_absolute_difference_in_changes_between_members_as_percent_of_their_mean_size": 45.5}}}, {"quantity": "the mean of the two charges' relaxation energies, in eV", "methods_and_checks": ["DFT, in supercells of 120 to 224 sites, with the screened hybrid HSE06, r²SCAN with 1/ε∞ of exact exchange (DD-r²SCAN), the middle-range hybrid HISS and plain r²SCAN. Each has its own band edges and its own curves, along the line between the two charges' minima. A small v is a vacancy. These missed their lab check: 20 in HSE06, mostly in GaN, were too large by 0.17 eV on average (53% of their mean), as an offset and not a factor, though changes within a host were good to 28%."], "members": [{"member": "Si_Ge–H_i", "note": "0 is never the stable charge. HSE06's and DD-r²SCAN's rest on an extended curve."}, {"member": "N_Ge–Si_Ge", "note": "Its own record has further notes.", "HSE06": 0.27, "DD-r²SCAN": 0.24, "HISS": 0.38, "r²SCAN": 0.18}, {"member": "S_Ge–Si_Ge", "note": "Its own record has further notes. In S_Ge–Si_Ge(0), S has left its site. HSE06's and DD-r²SCAN's rest on an extended curve."}]}, {"quantity": "the classical barrier to capturing a hole, in eV, where the level is in the gap and the curves give one under 2.5", "methods_and_checks": ["DFT, in supercells of 120 to 224 sites, with the screened hybrid HSE06, r²SCAN with 1/ε∞ of exact exchange (DD-r²SCAN), the middle-range hybrid HISS and plain r²SCAN. Each has its own band edges and its own curves, along the line between the two charges' minima. A small v is a vacancy. These missed their lab check: half of 16 in HSE06 were 0.12 to 2.3 eV where the measured activation energy is under 0.09, so a high one doesn't show that the real capture is slow."], "members": [{"member": "Si_Ge–H_i", "note": "0 is never the stable charge. HISS's rests on an extended curve."}, {"member": "N_Ge–Si_Ge", "note": "Its own record has further notes.", "HSE06": 0.09, "HISS": 0.11}, {"member": "S_Ge–Si_Ge", "note": "Its own record has further notes. In S_Ge–Si_Ge(0), S has left its site. HISS's rests on an extended curve.", "HSE06": 0.02, "DD-r²SCAN": 0.02, "HISS": 0.0}]}]}